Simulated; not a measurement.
{"formula": "BaSrNF", "space_group": "R3m", "property": "band gap under pressure", "method": {"name": "r²SCAN, from cells of slightly less and more volume with the shape and atoms relaxed, at 0 K", "program": "dft", "known_error": "In our tests of r²SCAN on nine mostly stiff crystals without moments, the gap's dE/d ln V was on average 1.0 eV from the measured one and its dE/dP 7 meV per GPa, though a soft crystal's error per GPa can be many times that."}, "notes": ["The remaining notes are on the crystal's structure and ground state.", "The gap in r²SCAN is typically 20 to 30% too narrow, by our tests."], "caution": "Some of these results are doubtful; see the notes after them.", "values": {"gap_slope_with_pressure_meV_per_GPa": null, "gap_slope_with_log_volume_eV": null, "least_direct_gap_slope_with_log_volume_eV": 1.06, "hydrostatic_bulk_modulus_GPa": 50.7}, "structure": {"cell": {"a": 3.795, "c": 19.904}, "sites": [["Ba", "3a", 0, 0, 0], ["Sr", "3a", 0, 0, 0.1864], ["N", "3a", 0, 0, 0.5921], ["F", "3a", 0, 0, 0.776]], "relaxed_in": "r²SCAN", "starting_structure": "a calculated one from the Alexandria database"}, "ground_state": {"method": "r²SCAN", "program": "dft", "energy_above_hull_meV_per_atom": 16, "band_gap_eV": 2.24, "magnetic_order": "none"}, "notes_on_the_results": {"notes": ["With 2% less and more volume (steps of 0.02 in ln V), and the shape and atoms relaxed, the pressure changes by +1.07 and −0.96 GPa, which is a bulk modulus of 50.7 GPa. Each 1% of volume changes a by 0.30% and c by 0.40%.", "The r²SCAN gap changes by +37 meV when squeezed and by −82 meV when stretched. Those make no single slope, as the bottom of the conduction bands moves to another k-point when squeezed. The squeezed side alone gives a dE/d ln V of −1.84 eV and the stretched side −4.11, and neither counts as a result.", "The least direct gap changes by −21 meV when squeezed and by +22 meV when stretched, so its dE/d ln V is 1.06 eV and its dE/dP is −20.9 meV per GPa."]}, "run_times": {"this_property": ["r²SCAN relaxation in a fixed cell, 5 runs (4 atoms, 500 k-points): from 9 s (1 step) to 18 s (5 steps) on 4 vCPUs (AMD EPYC), summing to 69 s.", "r²SCAN single point with band energies, 3 runs (4 atoms, 108 k-points, bands at 35 k-points): 7 to 8 s each on 4 vCPUs (AMD EPYC), summing to 22 s.", "Together these used 6.1 vCPU-minutes."]}}